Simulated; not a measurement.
{"formula": "SrCaZnF6", "space_group": "P-31c", "property": "lattice thermal conductivity", "of": {"temperature_K": 600}, "method": {"name": "the phonons' Boltzmann equation with three-phonon, four-phonon and isotope scattering, and wave-like tunnelling between branches, on forces from r²SCAN", "program": "The DFT code, phono3py 4.13 and FourPhonon 1.3, with our own scripts for the force constants", "known_error": "In our tests near 300 K, some in PBEsol, crystals that were too anharmonic for this method or had imaginary modes came out at 0.3 to 4 times the measured value."}, "notes": ["The crystal is taken as perfectly ordered, and any mixing of its elements on one kind of site, as in a solid solution, would usually lower the conductivity, and greatly if their masses differ widely.", "Wavevectors q are in the reciprocal axes of the conventional cell.", "The remaining notes are on the crystal's structure and ground state.", "The gap of a halide in r²SCAN is typically 25 to 35% too narrow, by our tests."], "caution": "Some of these results are doubtful; see the notes after them.", "structure": {"cell": {"a": 5.608, "c": 10.222}, "sites": [["Sr", "2b", 0, 0, 0], ["Ca", "2c", "1/3", "2/3", 0.25], ["Zn", "2d", "2/3", "1/3", 0.25], ["F", "12i", 0.028, 0.3667, 0.6395]], "relaxed_in": "r²SCAN", "starting_structure": "a calculated one from the Alexandria database"}, "values": {"conductivity_W_per_m_K": null}, "ground_state": {"method": "r²SCAN", "program": "dft", "energy_above_hull_meV_per_atom": 72, "magnetic_order": "none"}, "notes_on_the_results": {"notes": ["The conductivity isn't settled, since in displacements as large as thermal motion's at 600 K the cubic forces are 35.0% of the harmonic ones, and we trust force constants of the lattice at rest only up to 30%. The fitted force constants give no imaginary phonon.", "Its phonons' widths are on average 10.4% of their frequencies, where we trust this perturbation theory only up to 8%. The solution itself came to 1.36 W/(m K), as a mean over directions. That and the figures below may be far off, and count as no values. In our tests, crystals that were too anharmonic mostly came out at 0.4 to 0.9 times their measured conductivities, but CuI at 4 times. The force constants were fitted to the forces in 78 randomly displaced supercells, with Born charges found by perturbation theory with r²SCAN.", "By direction, the solution came to 1.40 W/(m K) in the plane of a and b, and 1.28 along c.", "The heat capacity is 2.59 MJ/(m³ K). In displacements as large as classical thermal motion's, the cubic forces are 35% of the harmonic ones. The strongest bonds set that figure, which says little of a loosely held atom. Over all the modes, most of which carry little heat, the phonons' widths are on average 10.4% of their frequencies. Four-phonon collisions make 20% of the scattering of those that carry the heat.", "Half of the heat is carried by phonons below 44 cm⁻¹, and nine tenths below 158, in a spectrum that reaches 469 and whose widest gap runs from 269 to 297. Half is carried by free paths of over 5.1 nm, in modes that hold 0.85% of the heat capacity. Half is carried by phonons that are faster than 2.5 km/s, and half by those that live longer than 1.8 ps. These medians follow whichever modes still carry the heat, so more scattering can raise them.", "By frequency, in steps of 25 cm⁻¹ from zero, the shares of the heat are 20, 37, 15, 7, 6, 4, 2, 2 and 3%, with 5% above 225. By branch, counted from the lowest at each wavevector, the first 6 carry 28, 23, 14, 4, 3 and 2%, and the other 48 together 25%.", "These are the 8 modes with the largest shares of the heat on this mesh of 405 wavevectors, each with its number of equivalent wavevectors, its frequency, speed and lifetime, and their joint share: branch 1 at q = (1/9, 0, 1/5), ×12, 20 cm⁻¹, 2.5 km/s, 13 ps, 7.4%; branch 2 at q = (1/9, 0, 1/5), ×12, 27 cm⁻¹, 3.2 km/s, 7.7 ps, 7.0%; branch 2 at q = (1/9, 0, 0), ×6, 25 cm⁻¹, 3.0 km/s, 9.0 ps, 4.6%; branch 3 at q = (1/9, 0, 0), ×6, 40 cm⁻¹, 5.2 km/s, 2.4 ps, 3.7%; branch 1 at q = (1/9, 0, 0), ×6, 17 cm⁻¹, 2.1 km/s, 11 ps, 2.8%; branch 2 at q = (1/9, 0, 2/5), ×12, 44 cm⁻¹, 3.4 km/s, 3.1 ps, 2.6%; branch 1 at q = (0, 0, 1/5), ×2, 21 cm⁻¹, 3.1 km/s, 14 ps, 2.4%; branch 2 at q = (0, 0, 1/5), ×2, 21 cm⁻¹, 3.1 km/s, 14 ps, 2.4%. The modes nearest Γ also stand for the longer waves that the mesh misses, so their shares, and those of the lowest frequencies, depend on the mesh. The four-phonon rates are sampled at random, so the lifetime and share of a mode that is scattered mostly that way can be far off.", "It would be 16% higher without four-phonon scattering, the same with one isotope of each element, and 1% lower by relaxation times, which treat every collision as resisting the flow. Tunnelling between modes gives 45% of it, or 0.62 W/(m K), which is left out of the shares of the heat above. Our own correction for the longest sound waves, which phono3py's mesh samples poorly, gives 7% of the conductivity. In grains of 100 nm, whose walls scatter every phonon, it is 1.28 W/(m K), or 94% as much. That includes 0.62 W/(m K) of tunnelling, which was calculated again with the walls' scattering added to the modes' widths. Of the heat in those grains, tunnelling aside, half is carried below 47 cm⁻¹ and nine tenths below 181, and the lowest three branches carry 62%. With tunnelling, the conductivity within such a grain is 1.32 W/(m K) along a, 1.32 along b and 1.19 along c. Tunnelling isn't calculated again for the mean values without four-phonon scattering and with one isotope of each element, but is held at 0.62 W/(m K).", "By the fitted force constants, the lowest optical mode at Γ is 60 cm⁻¹, with 63% of its kinetic energy on F and 23% on Sr; and the lowest mode of the waves that double the cell, at M, is 1 cm⁻¹, with 48% of its kinetic energy on Sr, 25% on F and 21% on Ca. Under 40 cm⁻¹ the fit can be off by tens of cm⁻¹, and can hide a weak instability. A mode can be low because its atoms are heavy, so these shares needn't show which atom is held most loosely.", "At 600 K its phonons are strongly damped. Heat then also shifts their frequencies, which is left out, and can change the value by a third or more.", "Its harmonic spectrum, by frozen waves, leaves it unsettled whether any mode is imaginary. The lowest came out at 2i cm⁻¹ at M."]}, "run_times": {"this_property": ["Drawing of randomly displaced supercells: 2 s on 4 vCPUs (AMD EPYC).", "r²SCAN single point, 62 runs: from 7 s (90 atoms, 2 k-points) to 22 s (90 atoms, 2×2×2 k-mesh) on 16 vCPUs (AMD EPYC), summing to 12 min.", "r²SCAN single point, 20 runs: from 14 s (54 atoms, 3 k-points) to 23 s (72 atoms, 3 k-points) on 4 vCPUs (AMD EPYC), summing to 6.3 min.", "r²SCAN DFPT permittivity and Born charges with their ground state (18 atoms, 48 k-points, further k-points of its own for the field's response): 16 s on 16 vCPUs (AMD EPYC).", "phono3py and FourPhonon, phonon Boltzmann transport with three-phonon scattering and randomly sampled four-phonon processes, after a fit of force constants to given forces (18 atoms, 405 three-phonon q-points): 3.1 min on 16 vCPUs (AMD EPYC).", "Together these used 4.5 vCPU-hours."]}}